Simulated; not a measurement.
{"series": "Binding of NH₃, to give Mn(II) with n × ammonia, at a net charge of +2", "what_changes": "the number of ligands, n", "about": "These values are gathered from the members' own records, and the series may have further members that aren't given here. A pair of members is compared in the methods that have both. The methods disagree on it if two put it in opposite orders, each by more than any stated margin, and it's otherwise too close to tell if one is within that margin. Signs are counted likewise. A percentage is null where the mean size is within the margin. Agreement between methods doesn't show that they're right.", "quantities": [{"quantity": "log₁₀ K of binding, with 12 outer waters", "methods_and_checks": ["Single points in def2-TZVPD and SMD water, with any CCSD(T) in a local approximation (DLPNO) and near its basis limit, on B3LYP-D4's structures and vibrations of the lowest forms that a learned potential proposed, at 25 °C. Any CCSD(T) has ωB97M-V's outer waters. All methods share their arrangements, which scatter by about 6 kJ/mol a solute, so small differences between members may be chance. Against 553 binding constants that were measured, or follow from measured constants, ωB97M-V's values with 12 outer waters were 2.5 powers of ten off on average (50% of their mean size), with a mean error of +1.8. The other methods' average misses were: PBE0-D3(BJ) 3.3, r²SCAN-D4 2.9, CCSD(T) 2.5 (on 131). Between like-charged cases that differ only in the ion or the ligand, the 2741 changes were off by 67% of their measured mean size, and 92% of the 1754 of a power of ten or more had the right sign. Within one oxidation state, the 2708 changes were off by 67% of their measured mean size, and 92% of the 1736 of a power of ten or more had the right sign. The check of ωB97M-V, whose marks were 2 powers of ten, 50% and 85%, was missed."], "members": [{"member": "n = 1", "note": "[Mn(H₂O)₆]²⁺ + NH₃ ⇌ [Mn(NH₃)(H₂O)₅]²⁺ + H₂O.", "ωB97M-V": 3.8, "PBE0-D3(BJ)": 3.6, "r²SCAN-D4": 3.3}, {"member": "n = 2", "note": "[Mn(NH₃)(H₂O)₅]²⁺ + NH₃ ⇌ [Mn(NH₃)₂(H₂O)₄]²⁺ + H₂O.", "ωB97M-V": 1.6, "PBE0-D3(BJ)": 2.2, "r²SCAN-D4": 1.6}, {"member": "n = 3", "note": "[Mn(NH₃)₂(H₂O)₄]²⁺ + NH₃ ⇌ [Mn(NH₃)₃(H₂O)₃]²⁺ + H₂O.", "ωB97M-V": 2.7, "PBE0-D3(BJ)": 1.9, "r²SCAN-D4": 1.4}, {"member": "n = 4", "note": "[Mn(NH₃)₃(H₂O)₃]²⁺ + NH₃ ⇌ [Mn(NH₃)₄(H₂O)₂]²⁺ + H₂O.", "ωB97M-V": 2.0, "PBE0-D3(BJ)": 1.8, "r²SCAN-D4": 1.2}, {"member": "n = 5", "note": "[Mn(NH₃)₄(H₂O)₂]²⁺ + NH₃ ⇌ [Mn(NH₃)₅(H₂O)]²⁺ + H₂O.", "ωB97M-V": 0.4, "PBE0-D3(BJ)": 0.8, "r²SCAN-D4": 0.0}, {"member": "n = 6", "note": "[Mn(NH₃)₅(H₂O)]²⁺ + NH₃ ⇌ [Mn(NH₃)₆]²⁺ + H₂O.", "ωB97M-V": 2.3, "PBE0-D3(BJ)": 1.1, "r²SCAN-D4": 1.9}], "agreement": {"margin": 0.5, "all methods": {"on_each_member's_sign": {"agree": 5, "disagree": 0, "too_close_to_tell": 1}, "on_each_pair's_order": {"agree": 8, "disagree": 2, "too_close_to_tell": 5}}, "PBE0-D3(BJ) against ωB97M-V": {"on_each_member's_sign": {"agree": 5, "disagree": 0, "too_close_to_tell": 1}, "on_each_pair's_order": {"agree": 8, "disagree": 1, "too_close_to_tell": 6}, "mean_difference": -0.233, "mean_absolute_difference_as_percent_of_the_mean_size": 26.6, "mean_absolute_difference_in_changes_between_members_as_percent_of_their_mean_size": 61.2}, "r²SCAN-D4 against ωB97M-V": {"on_each_member's_sign": {"agree": 5, "disagree": 0, "too_close_to_tell": 1}, "on_each_pair's_order": {"agree": 9, "disagree": 0, "too_close_to_tell": 6}, "mean_difference": -0.567, "mean_absolute_difference_as_percent_of_the_mean_size": 26.6, "mean_absolute_difference_in_changes_between_members_as_percent_of_their_mean_size": 37.9}}}, {"quantity": "log₁₀ K of binding, with no outer waters", "methods_and_checks": ["Single points in def2-TZVPD and SMD water, with any CCSD(T) in a local approximation (DLPNO) and near its basis limit, on B3LYP-D4's structures and vibrations of the lowest forms that a learned potential proposed, at 25 °C. Each species' form was chosen by ωB97M-V, allowing for outer waters, and so needn't be its lowest without them, or in another method. Against 553 binding constants that were measured, or follow from measured constants, ωB97M-V's values with no outer waters were 9.3 powers of ten off on average (185% of their mean size), with a mean error of +9.3. The other methods' average misses were: PBE0-D3(BJ) 10.0, r²SCAN-D4 10.1, LC-ωPBE-D3(BJ) 10.4, CCSD(T) 9.1 (on 188). Between like-charged cases that differ only in the ion or the ligand, the 2741 changes were off by 121% of their measured mean size, and 93% of the 1754 of a power of ten or more had the right sign. Within one oxidation state, the 2708 changes were off by 120% of their measured mean size, and 93% of the 1736 of a power of ten or more had the right sign. The check of ωB97M-V, whose marks were 2 powers of ten, 50% and 85%, was missed."], "members": [{"member": "n = 1", "note": "[Mn(H₂O)₆]²⁺ + NH₃ ⇌ [Mn(NH₃)(H₂O)₆]²⁺.", "ωB97M-V": 0.0, "PBE0-D3(BJ)": 0.0, "r²SCAN-D4": 0.4, "LC-ωPBE-D3(BJ)": -0.2}, {"member": "n = 2", "note": "[Mn(NH₃)(H₂O)₆]²⁺ + NH₃ ⇌ [Mn(NH₃)₂(H₂O)₄]²⁺ + 2 H₂O.", "ωB97M-V": 7.7, "PBE0-D3(BJ)": 8.9, "r²SCAN-D4": 7.6, "LC-ωPBE-D3(BJ)": 9.5}, {"member": "n = 3", "note": "[Mn(NH₃)₂(H₂O)₄]²⁺ + NH₃ ⇌ [Mn(NH₃)₃(H₂O)₃]²⁺ + H₂O.", "ωB97M-V": 2.2, "PBE0-D3(BJ)": 2.8, "r²SCAN-D4": 2.3, "LC-ωPBE-D3(BJ)": 2.9}, {"member": "n = 4", "note": "[Mn(NH₃)₃(H₂O)₃]²⁺ + NH₃ ⇌ [Mn(NH₃)₄(H₂O)₂]²⁺ + H₂O.", "ωB97M-V": 2.5, "PBE0-D3(BJ)": 3.1, "r²SCAN-D4": 2.6, "LC-ωPBE-D3(BJ)": 3.2}, {"member": "n = 5", "note": "[Mn(NH₃)₄(H₂O)₂]²⁺ + NH₃ ⇌ [Mn(NH₃)₅(H₂O)]²⁺ + H₂O.", "ωB97M-V": 2.4, "PBE0-D3(BJ)": 2.8, "r²SCAN-D4": 2.4, "LC-ωPBE-D3(BJ)": 3.0}, {"member": "n = 6", "note": "[Mn(NH₃)₅(H₂O)]²⁺ + NH₃ ⇌ [Mn(NH₃)₆]²⁺ + H₂O.", "ωB97M-V": 1.0, "PBE0-D3(BJ)": 1.5, "r²SCAN-D4": 1.0, "LC-ωPBE-D3(BJ)": 1.6}], "agreement": {"margin": 0.5, "all methods": {"on_each_member's_sign": {"agree": 5, "disagree": 0, "too_close_to_tell": 1}, "on_each_pair's_order": {"agree": 12, "disagree": 0, "too_close_to_tell": 3}}, "PBE0-D3(BJ) against ωB97M-V": {"on_each_member's_sign": {"agree": 5, "disagree": 0, "too_close_to_tell": 1}, "on_each_pair's_order": {"agree": 12, "disagree": 0, "too_close_to_tell": 3}, "mean_difference": 0.55, "mean_absolute_difference_as_percent_of_the_mean_size": 20.9, "mean_absolute_difference_in_changes_between_members_as_percent_of_their_mean_size": 15.5}, "r²SCAN-D4 against ωB97M-V": {"on_each_member's_sign": {"agree": 5, "disagree": 0, "too_close_to_tell": 1}, "on_each_pair's_order": {"agree": 12, "disagree": 0, "too_close_to_tell": 3}, "mean_difference": 0.0833, "mean_absolute_difference_as_percent_of_the_mean_size": 4.4, "mean_absolute_difference_in_changes_between_members_as_percent_of_their_mean_size": 6.7}, "LC-ωPBE-D3(BJ) against ωB97M-V": {"on_each_member's_sign": {"agree": 5, "disagree": 0, "too_close_to_tell": 1}, "on_each_pair's_order": {"agree": 12, "disagree": 0, "too_close_to_tell": 3}, "mean_difference": 0.7, "mean_absolute_difference_as_percent_of_the_mean_size": 29.1, "mean_absolute_difference_in_changes_between_members_as_percent_of_their_mean_size": 24.1}}}, {"quantity": "the product's shortest bond from the centre to that ligand, in Å", "methods_and_checks": ["B3LYP-D4 in C-PCM water, with no outer waters. Each species' form was chosen by ωB97M-V, allowing for outer waters, and so needn't be its lowest without them, or in another method."], "members": [{"member": "n = 1", "note": "In [Mn(NH₃)(H₂O)₆]²⁺.", "B3LYP-D4": 2.205}, {"member": "n = 2", "note": "In [Mn(NH₃)₂(H₂O)₄]²⁺.", "B3LYP-D4": 2.227}, {"member": "n = 3", "note": "In [Mn(NH₃)₃(H₂O)₃]²⁺.", "B3LYP-D4": 2.241}, {"member": "n = 4", "note": "In [Mn(NH₃)₄(H₂O)₂]²⁺.", "B3LYP-D4": 2.257}, {"member": "n = 5", "note": "In [Mn(NH₃)₅(H₂O)]²⁺.", "B3LYP-D4": 2.273}, {"member": "n = 6", "note": "In [Mn(NH₃)₆]²⁺.", "B3LYP-D4": 2.304}]}]}